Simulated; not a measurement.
{"formula": "AgSn2TeS3", "space_group": "R-3m", "property": "relaxed structure and formation energy", "method": {"name": "r²SCAN+rVV10", "program": "dft", "known_error": "On compounds with a large volume per atom in our tests, it missed measured formation enthalpies by 0.06 eV per atom and volumes by 1.7% on average. Its competing phases and elements may have used any of our builds. Put on one zero, their energies agreed within 0.13 meV per atom in nine of ten, but about one magnetic run in fifty ended in another state."}, "notes": ["A learned potential took the relaxation's first steps, and DFT finished it. No distortion of lower symmetry was looked for, except any that an order of spins or orbitals brings, so the crystal may be unstable against one.", "The values with spin–orbit coupling rest on a further run, with no atom moved. All the others leave it out.", "The hull is built from a list of measured and predicted phases of these elements, in the same method. Most of those were relaxed by a learned potential and then loosely by DFT, which in a few left the potential's cell as it was.", "In our tests the cohesive energies of 22 transition metals missed by 0.4 eV per atom on average, and a compound carries its elements' errors in proportion.", "A label such as Sn1 counts that element's sites, in the structure's order.", "The formation energy is relative to fcc Ag, grey Sn, trigonal Te and orthorhombic S₈.", "Our list of phases has no other structure of this formula, so none was compared.", "r²SCAN+rVV10 puts Cu's and Ag's filled d levels too high, so such a compound's gap is typically 0.6 to 1.1 eV too narrow, and can close."], "caution": "Some of these results are doubtful; see the notes after them.", "values": {"formation_energy_eV_per_atom": -0.34, "energy_above_hull_meV_per_atom": 60, "cohesive_energy_eV_per_atom": 3.46, "band_gap_eV": 0.1, "gap_is_direct": false, "least_direct_gap_eV": 0.6, "density_g_per_cm3": 5.25, "volume_Å3_per_atom": 25.69, "magnetic_order": "none", "formation_energy_with_spin_orbit_eV_per_atom": -0.333, "band_gap_with_spin_orbit_eV": 0.12, "least_direct_gap_with_spin_orbit_eV": 0.59, "dimensions_of_bonding": 3, "is_polar": false, "nearest_neighbours_Å": {"Ag–S": 2.45, "Sn–S": 2.58, "Sn–Te": 2.95}, "neighbours": {"Ag": "3 S at 2.45 Å, 1 Ag at 3.00 Å and 1 Te at 3.37 Å [AgS₃Te, with angles of 93 and 120°]", "Sn1": "6 S at 2.88 Å [SnS₆ octahedron, angles 77 to 103°]", "Sn2": "4 S at 2.58 Å and 2 Te at 2.95 Å [SnS₄Te₂ octahedron]", "Te": "3 Sn at 2.95 Å and 1 Ag at 3.37 Å", "S": "1 Ag at 2.45 Å and 3 Sn (2 at 2.58 and 1 at 2.88 Å)"}, "shortest_distances_of_other_pairs_Å": {"Sn–Sn": 3.92}, "lowest_mixture_of_other_formulas": [{"formula": "SnS2", "space_group": "P-3m1", "share_of_atoms": 0.429, "formation_energy_eV_per_atom": -0.521, "structure_is_from": "the Materials Project"}, {"formula": "Sn2S3", "space_group": "Pnma", "share_of_atoms": 0.238, "formation_energy_eV_per_atom": -0.523, "structure_is_from": "the Materials Project"}, {"formula": "AgSnTe2", "space_group": "R-3m", "share_of_atoms": 0.191, "formation_energy_eV_per_atom": -0.208, "structure_is_by_analogy": true}, {"formula": "Ag2Te", "space_group": "P2_1/c", "share_of_atoms": 0.143, "formation_energy_eV_per_atom": -0.081, "structure_is_from": "the Materials Project"}], "energy_above_that_mixture_meV_per_atom": 60}, "structure": {"cell": {"a": 7.841, "c": 20.267}, "sites": [["Ag", "6c", 0, 0, 0.4261], ["Sn", "3a", 0, 0, 0], ["Sn", "9d", 0.5, 0, 0.5], ["Te", "6c", 0, 0, 0.2597], ["S", "18h", 0.153, 0.847, 0.0982]], "relaxed_in": "r²SCAN+rVV10", "before_relaxation": {"source": "a calculated one from the Alexandria database", "space_group": "R-3m", "cell": {"a": 7.926, "c": 20.712}, "sites": [["Ag", "6c", 0, 0, 0.4256], ["Sn", "3a", 0, 0, 0], ["Sn", "9d", 0.5, 0, 0.5], ["Te", "6c", 0, 0, 0.2578], ["S", "18h", 0.1527, 0.8473, 0.0982]]}}, "notes_on_the_results": {"notes": ["With a gap as narrow as this crystal's, r²SCAN+rVV10 can put the wrong valley lowest, as it does in Ge.", "Through its 1 Te and 3 S, Ag shares corners with 12 Sn. Through its 6 S, Sn1 shares edges with 6 Sn, and corners with 6 Ag. Through its 2 Te and 4 S, Sn2 shares edges with 6 Sn, and corners with 6 Ag.", "No moments survive from a start with parallel spins.", "The band gap is indirect, from a point near k = (0.14, 0.11, 1.49) to Γ. The least direct gap lies at the zone-boundary point k = (0, 0, 1.5). Here k is in the reciprocal axes of the conventional cell."]}, "run_times": {"relaxation_and_ground_state": ["The learned potential PET-MAD, first guess at the structure, which DFT may not use (14 atoms): 13 s on 4 vCPUs (AMD EPYC).", "r²SCAN+rVV10 single point, 6 runs (14 atoms): from 13 s (50 k-points, light settings) to 20 s (128 k-points) on 4 vCPUs (AMD EPYC), summing to 98 s.", "r²SCAN+rVV10 relaxation (14 atoms, 5×5×5 k-mesh, 6 steps): 12 s on 16 vCPUs (AMD EPYC).", "r²SCAN+rVV10 single point with band energies, 2 runs (14 atoms, 4×4×4 k-mesh): 8 s (bands at 19 k-points) and 12 s (bands at 61 k-points) on 16 vCPUs (AMD EPYC).", "r²SCAN+rVV10 single point with band energies, 2 runs (14 atoms, 4×4×4 k-mesh, bands at 15 k-points): 17 to 18 s each on 4 vCPUs (AMD EPYC).", "r²SCAN+rVV10+SOC single point with band energies (14 atoms, 50 k-points, bands at 10 k-points): 14 s on 16 vCPUs (AMD EPYC).", "Together these used 22 vCPU-minutes."]}}